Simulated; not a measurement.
{"formula": "Mg3ZnO4", "space_group": "Cm", "property": "point defect", "of": {"defect": "Cl on O's site", "site": ["O", "2a", 0.3032, 0, 0.3046]}, "method": {"name": "r²SCAN supercell at one k-point, searched from several starting structures in PBEsol, corrected for its size, and set against HSE06's band edges", "program": "VASP 6.6.1, with our DFT code for the band edges and the permittivity, and pydefect 0.10.1 for the correction", "known_error": "Twenty donors' levels were 0.15 eV from measured ones on average, but the seven deeper than 0.1 eV were 0.4 off and the worst 1.4; formation energies were 0.5 eV off for Schottky and Frenkel pairs, nearly all in halides, and a like calculation of neutral oxygen vacancies was 0.8 eV off."}, "notes": ["A DX centre isn't ruled out, since the search has missed that deep state of charge −1 in other such donors. Only the nearest neighbours are listed, so longer bonds may be left out. HSE06 often makes so wide a gap too narrow, by a few tenths of an eV or, in the widest, by over 2 eV, so levels may lie further from one edge or both than is given, and one just inside the true gap may be missed. The edges' error also passes into the formation energies of charged states, and of those with a shallow or localised carrier.", "The remaining notes are on the crystal's structure and ground state.", "The gap in r²SCAN is typically 20 to 30% too narrow, by our tests."], "caution": "Some of these results are doubtful; see the notes after them.", "structure": {"cell": {"a": 11.656, "b": 3.274, "c": 5.655, "beta": 119}, "sites": [["Mg", "2a", 0, 0, 0], ["Mg", "2a", 0.2488, 0, 0.915], ["Mg", "2a", 0.498, 0, 0.5028], ["Zn", "2a", 0.7461, 0, 0.4172], ["O", "2a", 0.0554, 0, 0.723], ["O", "2a", 0.3032, 0, 0.3046], ["O", "2a", 0.5503, 0, 0.2197], ["O", "2a", 0.8053, 0, 0.8086]], "relaxed_in": "r²SCAN", "starting_structure": "an ordered model of a disordered alloy, made by putting other elements into a structure from the Materials Project or the Crystallography Open Database and relaxing it with the learned potential PET-OMat"}, "values": {"host_band_gap_eV": 4.32, "stable_charges": [1, 0], "transition_levels": [{"charges": "+1/0", "above_valence_band_eV": 4.21, "below_conduction_band_eV": 0.11, "kind": "shallow donor"}], "formation_energy_with_fermi_level_at_valence_band_top_eV": {"+1": -1.94, "0": 2.27}, "formation_energy_with_fermi_level_in_mid_gap_eV": 0.22, "growth_for_these_energies": {"favours_the_defect": "most", "chemical_potentials_from_elements_at_0_K_eV": {"Cl": -2.07, "O": -3.27}, "in_equilibrium_with": ["the phases into which the crystal would decompose, in its place", "elemental Zn", "solid MgO from the Materials Project", "solid ZnCl₂ from the Materials Project"]}}, "ground_state": {"method": "r²SCAN", "program": "our DFT code", "energy_above_hull_meV_per_atom": 82, "magnetic_order": "none"}, "notes_on_the_results": {"notes": ["Charges from +1 to −1 were calculated, in a supercell of 72 atoms whose images lie 9.8 Å apart. There, at one mean-value k-point, away from Γ, VASP relaxed ten defect structures with PBEsol, and then, with r²SCAN, the best at each charge that the defect held. A relaxation stops, often at its first step in the second functional, once it is predicted to gain under 4 meV more in the first or 8 meV in the second, and that gain is counted. One that runs out of steps may have up to 50 meV left. The size correction (after Kumagai and Oba) uses a static permittivity of 5.9 to 7.2 by axis. Of three sites it is on the one that is lowest at a charge of +1, by 0.31 and 0.71 eV in PBEsol. Its other charges were started only there, and on another site its levels may differ. Of the four sites that O has, only three were calculated.", "Aligned by the mean electrostatic potential, HSE06's valence-band top lies 0.88 eV below r²SCAN's, and its conduction-band bottom 0.25 eV above r²SCAN's, whose gap is 3.20 eV with the supercell's settings. Unless it is said below, a deep level stays put while those edges move, so its depth changes by that edge's shift.", "The level (+1/0) is shallow: no deeper state of its electron was found by a search that began in PBEsol, and a hydrogen-like model with a calculated band mass of 0.33 free-electron masses binds it by roughly 0.11 eV.", "At a charge of +1, it has 2 Zn at 2.37 Å and 2 Mg at 2.38 to 2.46 Å, where O had 2 Mg at 1.98 Å and 2 Zn at 1.99 Å.", "These energies put the crystal 82 meV per atom above its competing phases of other formulas, so it is taken as level with them, which narrows the chemical potentials' range or fixes them.", "Cl₂ and O₂ are taken as no richer than at 1000 K and 1 bar, and all else is at 0 K. With the Fermi level less than 1.94 eV above the valence-band top its energy is below zero, so it would form until it had pushed the Fermi level back. No growth is in equilibrium with so unstable a crystal. Its own atoms' chemical potentials are on average 0.08 eV higher than those that are used, and one element's may be several times that, which would shift the formation energies, but not the levels.", "The remaining notes are on the crystal's structure and ground state.", "Another structure of this formula, one from the Materials Project in space group Pm-3m, lies 60 meV per atom below the crystal."]}, "run_times": {"this_property": ["Our DFT code, r²SCAN single point (8 atoms, 96 k-points): 5 s on 4 vCPUs (AMD EPYC).", "Our DFT code, HSE06 single point (8 atoms, 48 k-points): 14 s on 16 vCPUs (AMD EPYC).", "Our DFT code, r²SCAN single point with band energies (8 atoms, 225 k-points, bands at 4 k-points): 7 s on 4 vCPUs (AMD EPYC).", "Our DFT code, r²SCAN DFPT Γ-point phonons, permittivity and Born charges with their ground state (8 atoms, 96 k-points, further k-points of its own for the field's response): 18 s on 16 vCPUs (Intel Xeon).", "pydefect, finite-size charge corrections, 9 runs: 2 to 3 s each on 4 vCPUs, summing to 24 s.", "Its runs, timed or not, include those on the perfect crystal, and any on an element, but not those behind its hull of competing phases."]}}